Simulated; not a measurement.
{"formula": "Ag2CdGeTeSe3", "space_group": "Cm", "property": "point defect", "of": {"defect": "Sr on Ag's site"}, "method": {"name": "r²SCAN+rVV10 supercell at one k-point, searched from several starting structures in PBEsol, corrected for its size, and set against HSE06's band edges", "program": "VASP 6.6.1, with our DFT code for the band edges and the permittivity, and pydefect 0.10.1 for the correction", "known_error": "Twenty donors' levels were 0.15 eV from measured ones on average, but the seven deeper than 0.1 eV were 0.4 off and the worst 1.4; formation energies were 0.5 eV off for Schottky and Frenkel pairs, nearly all in halides, and a like calculation of neutral oxygen vacancies was 0.8 eV off."}, "notes": ["Charges from +1 to −1 were calculated, in a supercell of 48 atoms whose images lie 11.2 Å apart. There, at one mean-value k-point, away from Γ, VASP relaxed twelve defect structures with PBEsol, and then, with r²SCAN+rVV10, the best at each charge that the defect held. A relaxation stops, often at its first step in the second functional, once it is predicted to gain under 4 meV more in the first or 8 meV in the second, and that gain is counted. One that runs out of steps may have up to 50 meV left. The size correction (after Kumagai and Oba) uses a static permittivity of 10.6 to 11.8 by axis, from our DFT code's perturbation theory with r²SCAN. That functional gives this crystal a direct gap of only 0.20 eV, so the permittivity is a rough one, from a coarse k-mesh that avoids the points of high symmetry.", "The remaining notes are on the crystal's structure and ground state.", "r²SCAN+rVV10 puts Cu's and Ag's filled d levels too high, so such a compound's gap is typically 0.6 to 1.1 eV too narrow, and can close."], "caution": "Some of these results are doubtful; see the notes after them.", "structure": {"cell": {"a": 8.529, "b": 8.358, "c": 7.38, "beta": 124.12}, "sites": [["Ag", "4b", 0, 0.2287, 0], ["Cd", "2a", 0.4705, 0, 0.4801], ["Ge", "2a", 0.9653, 0, 0.4816], ["Te", "2a", 0.3313, 0, 0.7476], ["Se", "2a", 0.8499, 0, 0.7087], ["Se", "4b", 0.3644, 0.2721, 0.2451]], "relaxed_in": "r²SCAN+rVV10", "starting_structure": "a calculated one from the Open Quantum Materials Database"}, "values": {"host_band_gap_eV": 0.7, "stable_charges": [1, 0], "transition_levels": [{"charges": "+1/0", "above_valence_band_eV": 0.69, "below_conduction_band_eV": 0.01, "kind": "shallow donor"}], "formation_energy_with_fermi_level_at_valence_band_top_eV": {"+1": 1.03, "0": 1.72, "-1": 3.11}, "formation_energy_with_fermi_level_in_mid_gap_eV": 1.38, "growth_for_these_energies": {"favours_the_defect": "most", "chemical_potentials_from_elements_at_0_K_eV": {"Sr": -4.61, "Ag": -0.11}, "in_equilibrium_with": ["the phases into which the crystal would decompose, in its place", "solid Ag₂Te from the Materials Project", "solid GeSe₂ from the Materials Project", "solid Cd₂GeSe₄ (structure by analogy)", "solid GeTe from Alexandria", "solid SrCdGeSe₄ (structure by analogy)"]}}, "ground_state": {"method": "r²SCAN+rVV10", "program": "our DFT code", "energy_above_hull_meV_per_atom": 40, "magnetic_order": "none"}, "notes_on_the_results": {"notes": ["Aligned by the mean electrostatic potential, HSE06's valence-band top lies 0.31 eV below r²SCAN+rVV10's, and its conduction-band bottom 0.23 eV above r²SCAN+rVV10's, whose gap is 0.16 eV with the supercell's settings. These values leave out spin–orbit coupling, which narrows the ground state's gap by 0.05 eV. Unless it is said below, a deep level stays put while those edges move, so its depth changes by that edge's shift.", "The level (+1/0) is shallow: no deeper state of its electron was found by a search that began in PBEsol, and a hydrogen-like model with a calculated band mass of 0.094 free-electron masses binds it by roughly 0.01 eV. No negative state was found to be stable in the gap (though the crossing (+1/−1) lies only 0.34 eV inside the conduction band).", "At a charge of +1, it has 3 Se at 2.90 to 2.94 Å, 1 Te at 3.20 Å and 1 Ag at 3.36 Å, where Ag had 3 Se at 2.60 to 2.64 Å and 1 Te at 2.77 Å, and lies 0.6 Å off the site.", "At a charge of −1 it or the atoms near it can rearrange, but the best such structure that was found misses being stable by 0.69 eV where it comes nearest: it has 4 Se at 2.93 to 3.14 Å, 1 Ag at 3.19 Å, 1 Te at 3.21 Å and 1 Cd at 3.52 Å, where Ag had 3 Se at 2.60 to 2.64 Å and 1 Te at 2.77 Å, and lies 1.0 Å off the site, and one Se atom has moved 0.9 Å towards the defect's site.", "These energies put the crystal 40 meV per atom above its competing phases of other formulas, so it is taken as level with them, which narrows the chemical potentials' range or fixes them.", "With so narrow a gap in r²SCAN the bands are far from parabolic, so the band mass is rough, and so is a shallow level's depth. Only the nearest neighbours are listed, so longer bonds may be left out."]}, "run_times": {"this_property": ["Our DFT code, r²SCAN single point, 2 runs (8 atoms): 15 s (45 k-points) and 33 s (180 k-points) on 4 vCPUs (Intel Xeon).", "Our DFT code, r²SCAN single point with band energies (8 atoms, 96 k-points, bands at 194 k-points): 19 s on 16 vCPUs (AMD EPYC).", "Our DFT code, r²SCAN single point with band energies, 3 runs (8 atoms): from 17 s (96 k-points, bands at 5 k-points) to 20 s (100 k-points, bands at 4 k-points) on 4 vCPUs, summing to 56 s.", "Our DFT code, HSE06 single point with band energies, 2 runs (8 atoms, 75 k-points): 2.3 min (bands at 1 k-point) and 3.0 min (bands at 5 k-points) on 16 vCPUs (AMD EPYC).", "Our DFT code, HSE06 single point (8 atoms, 75 k-points): 2.0 min on 16 vCPUs (AMD EPYC).", "Our DFT code, r²SCAN DFPT permittivity and Born charges with their ground state (8 atoms, 36 k-points): 2.0 min on 16 vCPUs (AMD EPYC).", "Our DFT code, r²SCAN DFPT Γ-point phonons with their ground state (8 atoms, 36 k-points): 11 min on 16 vCPUs (AMD EPYC).", "pydefect, finite-size charge corrections, 18 runs: 2 to 3 s each on 4 vCPUs (AMD EPYC), summing to 45 s.", "Its runs, timed or not, include those on the perfect crystal, and any on an element, but not those behind its hull of competing phases."]}}